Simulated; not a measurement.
{"formula": "Zr3IrPd", "space_group": "Cmcm", "property": "Bader charges", "method": {"name": "r²SCAN, with Bader's analysis of the density", "program": "our DFT code", "known_error": "In our tests on over 100 crystals, our DFT code's and VASP's mean charges of an element differed by 0.01 e in the median, and by about 0.3 e at most, in perchlorates, where our DFT code's match a calculation with all the electrons."}, "notes": ["Sites are numbered by element in the order of the structure's list, and are given only where an element's atoms differ by 0.05 e or more.", "A Bader charge is not an oxidation state: in a salt it's usually smaller, and in an alloy it also counts how the atoms share the space.", "Our own script averages the atoms' charges, and gives any maximum of the density on a bond between two like atoms of a non-metal or metalloid to those atoms.", "Electrons between the atoms, as in an electride, count as an atom's unless the density has a maximum there.", "The values leave out spin–orbit coupling."], "structure": {"cell": {"a": 4.724, "b": 17.041, "c": 4.743}, "sites": [["Zr", "4c", 0, 0.0585, 0.25], ["Zr", "4c", 0, 0.2499, 0.25], ["Zr", "4c", 0, 0.4411, 0.25], ["Ir", "4c", 0, 0.8398, 0.25], ["Pd", "4c", 0, 0.6515, 0.25]], "relaxed_in": "r²SCAN", "starting_structure": "a calculated one from the Alexandria database"}, "values": {"mean_charges_e": {"Zr": 1.21, "Ir": -2.11, "Pd": -1.29}, "charges_of_unlike_sites_e": {"Zr1": 0.95, "Zr2": 1.67, "Zr3": 0.99}, "mean_basin_volumes_Å3": {"Zr": 15.7, "Ir": 26.1, "Pd": 21.1}, "electrons_outside_the_atoms_per_formula_unit": 0.22}, "ground_state": {"method": "r²SCAN", "program": "our DFT code", "energy_above_hull_meV_per_atom": 69, "magnetic_order": "none"}, "notes_on_the_results": {"notes": ["The density has maxima away from the nuclei, whose 0.22 electrons per formula unit belong to no atom."]}, "run_times": {"this_property": ["Our DFT code, r²SCAN single point with Bader charges (10 atoms, 540 k-points): 84 s on 4 vCPUs (Intel Xeon)."]}}